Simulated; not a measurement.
{"formula": "Tb2Rh3Ge5", "space_group": "Ibam", "property": "electric field gradients and quadrupole couplings", "method": {"name": "r²SCAN", "program": "our DFT code", "known_error": "In our tests on 74 crystals, none a known magnet or with a U, 83 quadrupole couplings lay typically 10% from the measured ones, but small ones can be far off, and in four salts with nearly degenerate d orbitals Fe's Mössbauer splittings were mostly 1.6 to 3 times too large."}, "notes": ["The gradients are for atoms at rest. Vzz is the tensor's principal value of largest size. A coupling is the size of eQVzz/h, for the isotope's tabulated quadrupole moment Q (Stone, IAEA, INDC(NDS)-0833, 2021). A site's number counts its element's sites in the structure's order.", "The gradients are those of the magnetic state, whose order, uneven filling of the orbitals or slight distortion can give a site a gradient or an asymmetry that the structure's symmetry forbids. Where it makes a site's atoms differ, the largest is given. An NQR line leaves out the hyperfine field of that order, which would split it.", "In our tests on five metals of lanthanides with 4f in the core, each relaxed in both codes, our DFT code's and VASP's gradients at atoms other than the lanthanide and Pt differed by up to a quarter, and small ones and their asymmetries by more.", "Any hyperfine field from the 4f moments of Tb is left out.", "The remaining notes are on the crystal's structure and ground state.", "Tb is calculated as trivalent, with its 4f electrons held in the core, so their moment and levels are left out. Its PAW file is pslibrary's, regenerated with an added f projector that was set by agreement with VASP."], "caution": "Some of these results are doubtful; see the notes after them.", "structure": {"cell": {"a": 10.049, "b": 11.871, "c": 5.943}, "sites": [["Tb", "8j", 0.229, 0.3657, 0], ["Rh", "4a", 0, 0, 0.25], ["Rh", "8j", 0.1068, 0.642, 0], ["Ge", "4b", 0.5, 0, 0.25], ["Ge", "8g", 0, 0.2206, 0.25], ["Ge", "8j", 0.1629, 0.0981, 0]], "relaxed_in": "r²SCAN", "starting_structure": "a calculated one from the Materials Project"}, "values": {"sites": {"Tb": {"Vzz_1e21_V_per_m2": null}, "Rh1": {"Vzz_1e21_V_per_m2": -4.36, "asymmetry": 0.49}, "Rh2": {"Vzz_1e21_V_per_m2": 2.78, "asymmetry": 0.86}, "Ge1": {"Vzz_1e21_V_per_m2": 6.71, "asymmetry": 0.32, "Vzz_axis": "along c", "isotope": "73Ge", "quadrupole_coupling_size_MHz": 31.8, "highest_NQR_line_MHz": 5.26}, "Ge2": {"Vzz_1e21_V_per_m2": 8.68, "asymmetry": 0.43, "Vzz_axis": "at 72° to its shortest bond (to Rh)", "isotope": "73Ge", "quadrupole_coupling_size_MHz": 41.1, "highest_NQR_line_MHz": 6.75}, "Ge3": {"Vzz_1e21_V_per_m2": -10.8, "asymmetry": 0.16, "Vzz_axis": "at 24° to its shortest bond (to Rh)", "isotope": "73Ge", "quadrupole_coupling_size_MHz": 51.0, "highest_NQR_line_MHz": 8.49}}}, "ground_state": {"method": "r²SCAN", "program": "our DFT code", "energy_above_hull_meV_per_atom": 0, "magnetic_order_without_4f_moments": "ferromagnetic", "kind_of_order_is_decided_in_this_method": false}, "notes_on_the_results": {"notes": ["In 10²¹ V/m², Vzz comes out as −2.75 (asymmetry 0.69) at Tb. That isn't given as a value, since the 4f electrons are frozen as a round shell, which leaves out their own gradient.", "By Löwdin's projections, Ge1's p orbital along the axis of Vzz holds 0.86 electrons, and the two across it 1.00 each on average; Ge2's p orbital along the axis of Vzz holds 0.83 electrons, and the two across it 0.98 each on average; Ge3's p orbital along the axis of Vzz holds 1.05 electrons, and the two across it 0.90 each on average. These counts move charge from anions to cations, so they compare only between sites with like neighbours, and to about 0.03 electron. In our tests an imbalance of under 0.2 electron followed the gradient poorly.", "At Rh1 and Rh2, a coarser mesh of k-points may change the gradient by up to a quarter, or by 0.04 × 10²¹ V/m² where it is small.", "Where the asymmetry is near 1, Vzz's sign and axis say little.", "The remaining notes are on the crystal's structure and ground state.", "The crystal's relaxation began in space group C2/c with 20 atoms in the primitive cell, and ended within 0.03 Å of the higher symmetry of space group Ibam.", "The magnetic order is undecided, since the lowest states are too close to rank with confidence. DFT often gives a metal weak moments, outside its 4f shells, that the real one lacks, so this one's may not be real. In the real crystal, ordered 4f spins can induce such weak moments, and set their order."]}, "run_times": {"this_property": ["Our DFT code, r²SCAN single point with electric field gradients, 2 runs (20 atoms, spin-polarised): 2.1 min (288 k-points) and 8.3 min (576 k-points) on 16 vCPUs.", "Our DFT code, r²SCAN single point (20 atoms, 288 k-points, spin-polarised): 2.9 min on 16 vCPUs (Intel Xeon).", "Together these used 3.5 vCPU-hours."]}}